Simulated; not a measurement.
{"formula": "Cu2ZnGeS4", "space_group": "I-4", "property": "the gap in a hybrid that is tuned to an exact condition in this crystal", "method": {"name": "an optimally tuned hybrid, starting from the crystal as relaxed in r²SCAN", "program": "Our DFT code; Quantum ESPRESSO 7.5 and the patched development version 8.0dev_s227 for the tuning; Wannier90 4.0.3", "run_in": "an optimally tuned hybrid with spin–orbit coupling", "in_general": "It is a PBE-based variant of Wing et al.'s hybrid (arXiv:2012.03278). Exact exchange has a share 1/ε∞ at long range. At short range it is tuned until removing an electron from a valence Wannier function costs its level's depth. Elements beyond Ni bring spin–orbit coupling. On 16 simple solids' measured cells, ours missed measured gaps by 0.13 eV on average, 0.4 at worst, allowing for omitted zero-point motion. Quantum ESPRESSO gives the energies, Wannier90 the function, pydefect the images' term and our DFT code the bands. Our own scripts find the share and the function's level and spread, and take spin–orbit coupling and off-mesh edges from a simpler hybrid.", "caveats": ["With r²SCAN's permittivity in place of a hybrid's, this version's gaps lay 0.1 eV under the published method's on average in 16 solids, and 0.3 eV under at most."]}, "notes": ["The crystal as relaxed in r²SCAN was calculated, with no atom moved, in a hybrid based on PBE whose share of exact exchange changes smoothly with the distance between electrons, from one value to another, and is half-way at 1.3 Å. That distance, set by a range parameter of 0.2 per bohr, is held fixed. Quantum ESPRESSO and Wannier90 tuned the share, and our DFT code gave the bands.", "The share at short range was tuned on a Wannier function of the topmost isolated valence bands (10 per formula unit), the one whose mean level was highest in a first trial. Its centre is at Cu, and its spread is 4.18 Å²."], "structure": {"cell": {"a": 5.308, "c": 10.526}, "sites": [["Cu", "2a", 0, 0, 0], ["Cu", "2c", 0, 0.5, 0.25], ["Zn", "2b", 0, 0, 0.5], ["Ge", "2d", 0, 0.5, 0.75], ["S", "8g", 0.2423, 0.2501, 0.8729]], "relaxed_in": "r²SCAN", "starting_structure": "a calculated one from the Materials Cloud three-dimensional crystals database, as copied in the data set Massive Atomic Diversity"}, "values": {"band_gap_by_the_optimally_tuned_hybrid_in_eV": 2.0, "excess_of_the_least_direct_gap_over_the_band_gap_by_the_optimally_tuned_hybrid_in_eV": 0, "tuned_share_of_exact_exchange_at_short_range_in_%": 23.8, "spread_of_the_Wannier_function_that_it's_tuned_on_in_Å²": 4.18}, "notes_on_the_results": {"notes": ["At long range the share is 12.2%, the inverse of the electronic permittivity, which by perturbation theory in r²SCAN is 8.20, the mean of the principal values 8.16, 8.22 and 8.22.", "In exact theory, taking an electron out of the highest filled level costs just that level's depth. A solid's bands are too spread out to show whether a hybrid obeys this, so it is asked of the function. In a cell of 40 atoms, with 0.28 eV added for the hole's periodic images, taking the electron out cost 0.09 eV more than the depth at a share of 21%, and 0.04 eV less than the depth at a share of 25%. A straight line through those gives the tuned share, 23.8%. An error of a tenth in the images' term would move that by 0.8 points.", "Band gap in the tuned hybrid, with spin–orbit coupling: 2.00 eV, direct, at Γ. Without the coupling the band gap is the same."]}, "run_times": {"this_calculation": ["Our DFT code, r²SCAN DFPT permittivity and Born charges with their ground state (8 atoms, 144 k-points, 9×9×9 k-mesh for the density and further k-points of its own for the field's response): 36 s on 16 vCPUs (AMD EPYC).", "pydefect, image-charge correction: 1 s on 4 vCPUs (AMD EPYC).", "Our DFT code, PBE-based global hybrid single point with band energies (8 atoms, 5×5×5 k-mesh, bands at 3 k-points): 44 s on 16 vCPUs (AMD EPYC).", "Our DFT code, range-separated hybrid single point (8 atoms, 5×5×5 k-mesh): 27 s on 16 vCPUs (AMD EPYC).", "Our DFT code, r²SCAN+SOC single point with band energies (8 atoms, 36 k-points, with a search for the band edges over many further k-points): 8 s on 16 vCPUs (Intel Xeon).", "Our DFT code, PBE-based global hybrid+SOC single point (8 atoms, 5×5×5 k-mesh): 3.6 min on 16 vCPUs (AMD EPYC)."]}}